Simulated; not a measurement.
{"formula": "TiV2O6", "space_group": "C2/m", "property": "a calculation that gave no result", "of": {"calculation": "magnetocrystalline anisotropy", "settings": {"functional": "r2SCAN", "self-consistent": false}}, "method": {"name": "magnetocrystalline anisotropy, for the crystal as relaxed in r²SCAN+U (U = 1.4 eV on Ti and 1 eV on V)", "program": "dft"}, "notes": ["The remaining notes are on the crystal's structure and ground state.", "r²SCAN+U can choose the wrong magnetic order, or give one to a crystal that really has none.", "A U can give moments to a compound with one d electron that really has none, as it does the metal SrVO₃, and VO₂, whose ions really pair."], "caution": "The crystal's structure or ground state is in some doubt; see the notes after the results.", "structure": {"cell": {"a": 10.1, "b": 3.178, "c": 7.053, "beta": 93.46}, "sites": [["Ti", "2a", 0, 0, 0], ["V", "4i", 0.2683, 0, 0.682], ["O", "4i", 0.1384, 0, 0.819], ["O", "4i", 0.1728, 0, 0.4217], ["O", "4i", 0.4142, 0, 0.8699]], "relaxed_in": "r²SCAN+U (U = 1.4 eV on Ti and 1 eV on V)", "starting_structure": "a calculated one from the Alexandria database"}, "ground_state": {"method": "r²SCAN+U", "program": "dft", "energy_above_hull_meV_per_atom": 91, "magnetic_order": "antiferromagnetic", "kind_of_order_is_decided_in_this_method": false}, "notes_on_the_results": {"notes": ["The anisotropy is not settled, since second variation couldn't be solved, and self-consistent runs alone aren't made for an order of so low a symmetry. The finest k-mesh has 90 points, with a smearing of 0.05 eV.", "The remaining notes are on the crystal's structure and ground state.", "The magnetic order is undecided, since the lowest states are too close to rank with confidence.", "The gap depends on the order: in r²SCAN+U and on the same k-points, another state, with a net moment of 2.0 μB per formula unit, has a gap that is 0.22 eV narrower."]}, "run_times": {"this_calculation": ["r²SCAN single point with force-theorem magnetic anisotropy, stopped by an error (18 atoms, 90 k-points, spin-polarised): 33 s on 16 vCPUs (AMD EPYC).", "r²SCAN single point (18 atoms, 90 k-points, spin-polarised): 20 s on 16 vCPUs (AMD EPYC).", "pymatgen, Ewald sums of magnetic dipoles: 1 s on 4 vCPUs (Intel Xeon).", "Together these used 14 vCPU-minutes."]}}